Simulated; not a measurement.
{"formula": "Ba2Pt3InGa4", "space_group": "P-4m2", "property": "electric field gradients and quadrupole couplings", "method": {"name": "r²SCAN", "program": "dft", "known_error": "These runs use's own PAW data, which differ from the ground state's."}, "notes": ["The gradients are for atoms at rest. Vzz is the tensor's principal value of largest size. A coupling is the size of eQVzz/h, for the isotope's tabulated quadrupole moment Q (Stone, IAEA, INDC(NDS)-0833, 2021). A site's number counts its element's sites in the structure's order.", "Spin–orbit coupling is left out, which can move the gradients at and beside Pt and In. In our tests it moved some heavy elements' by next to nothing, and Bi's in Bi₂Se₃ by over half."], "caution": "Some of these results are doubtful; see the notes after them.", "structure": {"cell": {"a": 4.501, "c": 10.846}, "sites": [["Ba", "2g", 0, 0.5, 0.2571], ["Pt", "1a", 0, 0, 0], ["Pt", "2g", 0, 0.5, 0.6173], ["In", "1b", 0.5, 0.5, 0], ["Ga", "1c", 0.5, 0.5, 0.5], ["Ga", "1d", 0, 0, 0.5], ["Ga", "2g", 0, 0.5, 0.8592]], "relaxed_in": "r²SCAN", "starting_structure": "a calculated one from the Alexandria database"}, "values": {"sites": {"Ba": {"Vzz_1e21_V_per_m2": 2.41, "asymmetry": 0.16, "isotope": "137Ba", "quadrupole_coupling_size_MHz": 13.8, "highest_NQR_line_MHz": 6.91}, "Pt1": {"Vzz_1e21_V_per_m2": 7.74, "asymmetry": 0.0, "Vzz_axis": "along c"}, "Pt2": {"Vzz_1e21_V_per_m2": -10.8, "asymmetry": 0.14, "Vzz_axis": "along c (towards a neighbouring Ga)"}, "In": {"Vzz_1e21_V_per_m2": -7.87, "asymmetry": 0.0, "isotope": "115In", "quadrupole_coupling_size_MHz": 147, "highest_NQR_line_MHz": 24.5}, "Ga1": {"Vzz_1e21_V_per_m2": null}, "Ga2": {"Vzz_1e21_V_per_m2": null}, "Ga3": {"Vzz_1e21_V_per_m2": -2.4, "asymmetry": 0.95, "isotope": "69Ga", "quadrupole_coupling_size_MHz": 9.93, "highest_NQR_line_MHz": 5.66}}}, "ground_state": {"method": "r²SCAN", "program": "dft", "energy_above_hull_meV_per_atom": 62, "magnetic_order": "none"}, "notes_on_the_results": {"notes": ["In 10²¹ V/m², Vzz comes out as +0.12 (asymmetry 0.00) at Ga1 and +0.17 (asymmetry 0.00) at Ga2. That isn't given as a value, since it changes much with the k-points.", "By Löwdin's projections in the DFT code, Pt1's d orbitals hold 9.08 electrons, and dxy + dx²−y² − (dxz + dyz)/2 − dz² is 0.00, with z along the axis of Vzz; Pt2's d orbitals hold 9.04 electrons, and dxy + dx²−y² − (dxz + dyz)/2 − dz² is −0.02, with z along the axis of Vzz. These counts move charge from anions to cations, so they compare only between sites with like neighbours, and to about 0.03 electron. A positive imbalance makes Vzz more positive, but uneven p orbitals, which aren't counted, often outweigh it.", "The gradient at Pt1 and Pt2 is what is left of large parts that cancel.", "At Ba, In and Ga3, a coarser mesh of k-points may change the gradient by up to a quarter, or by 0.04 × 10²¹ V/m² where it is small.", "We haven't compared a gradient at Pt1 and Pt2 with measurement, so the known error doesn't cover it.", "Where the asymmetry is near 1, Vzz's sign and axis say little."]}, "run_times": {"this_property": ["r²SCAN single point with electric field gradients (10 atoms, 1,800 k-points): 2.3 min on 4 vCPUs (Intel Xeon).", "r²SCAN single point with electric field gradients on a coarser k-mesh as a check (10 atoms, 784 k-points): 42 s on 4 vCPUs (Intel Xeon).", "r²SCAN single point (10 atoms, 384 k-points): 60 s on 4 vCPUs (Intel Xeon).", "Together these used 16 vCPU-minutes."]}}